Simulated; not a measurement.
{"formula": "LaGaSe2", "space_group": "C2", "property": "spin–orbit splittings at the band edges", "method": {"name": "r²SCAN with spin–orbit coupling", "program": "dft", "known_error": "In our tests on 11 semiconductors with no atom heavier than tellurium, r²SCAN's split-off energies were typically 5% under the measured ones (in Carrier and Wei, arXiv:cond-mat/0403409), while its gaps are usually too narrow, and its spin splittings have had only one test against measurement (Sakano et al., arXiv:1205.3005)."}, "notes": ["The bands, and so the gap, were made self-consistent with spin–orbit coupling, with no atom moved.", "Coordinates of k are in the reciprocal axes of the conventional cell."], "caution": "The crystal's structure or ground state is in some doubt; see the notes after the results.", "structure": {"cell": {"a": 5.97, "b": 5.967, "c": 11.393, "beta": 104.06}, "sites": [["La", "4c", 0.171, 0, 0.3271], ["Ga", "4c", 0.24, 0.8062, 0.8854], ["Se", "4c", 0.1967, 0.2488, 0.8896], ["Se", "4c", 0.1996, 0.5015, 0.3934]], "relaxed_in": "r²SCAN+rVV10", "starting_structure": "a calculated one from the Alexandria database"}, "values": {"r²SCAN_gap_without_the_coupling_eV": 0.38, "r²SCAN_gap_with_the_coupling_eV": 0.36, "valence_top_at": "near k = (0.39, 0.39, −0.55)", "conduction_bottom_at": "Γ", "valence_spin_splitting_meV": 19, "conduction_spin_splitting_meV": 0, "conduction_spin_splitting_coefficient_α_eV_Å": "under 0.05"}, "ground_state": {"method": "r²SCAN+rVV10", "program": "dft", "energy_above_hull_meV_per_atom": 51, "magnetic_order": "none"}, "notes_on_the_results": {"notes": ["Without the coupling, neither edge is a threefold level that lies clear of the other bands, so no split-off energy is given.", "Spins at the valence edge: the band's two branches lie 19 meV apart. The edge lies 0.175 Å⁻¹ from the zone-boundary point k = (0.5, 0.5, −0.5), where time reversal makes them meet, and 143 meV higher than the band there. That is more than the splitting, so the edge has been moved by something else, and no linear coefficient describes it. Close to that point the band's branches part by 2αk, with α of 0.35 eV Å roughly along [3 1 0], 0.16 roughly along [1 −3 0], and next to nothing at right angles to both, which doesn't count as the edge's.", "Spins at the conduction edge: the band's two branches lie within 1 meV of each other. Near Γ they have no splitting that is linear in k, or one with a coefficient under 0.05 eV Å. The fit gives about 0.024, which is too small to be resolved here.", "The remaining notes are on the crystal's structure and ground state.", "Another structure of this formula, one from Alexandria in space group Pm, lies 23 meV per atom below the crystal.", "In r²SCAN+rVV10, a gap as narrow as this crystal's is often half the real one, or less."]}, "run_times": {"this_property": ["r²SCAN single point, 2 runs (8 atoms): 7 s (48 k-points) and 38 s (243 k-points) on 4 vCPUs.", "r²SCAN single point with band energies (8 atoms, 147 k-points, bands at 212 k-points): 18 s on 16 vCPUs (Intel Xeon).", "r²SCAN single point with band energies, 2 runs (8 atoms, 147 k-points): 17 s (bands at 26 k-points) and 44 s (bands at 62 k-points) on 4 vCPUs.", "r²SCAN+SOC single point with band energies (8 atoms, 96 k-points, with a search for the band edges over many further k-points): 55 s on 16 vCPUs (Intel Xeon).", "Together these used 27 vCPU-minutes."]}}